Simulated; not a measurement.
{"formula": "Cs2TlCl3", "space_group": "R-3c", "property": "effective masses", "method": {"name": "r²SCAN+rVV10 without spin–orbit coupling or phonons, as the bare bands' conductivity masses, averaged over each edge's carriers at 300 K", "program": "The DFT code and BoltzTraP2 26.3.1", "known_error": "Without spin–orbit coupling, masses in compounds of Tl, Pb, Bi, Po or At can be far off, and in our tests on two lead chalcogenides were about four times the measured ones or more."}, "notes": ["A carrier's mass is the harmonic mean over directions.", "The distance to the next band is the least at one k-point, among the states within 0.1 eV of the edge.", "Spin–orbit coupling on its heavy atoms can change the masses markedly.", "Coordinates of k are in the reciprocal axes of the conventional cell.", "The remaining notes are on the crystal's structure and ground state.", "Without spin–orbit coupling, the gap in r²SCAN+rVV10 of a halide of Tl or Pb is typically about 10% too narrow.", "With spin–orbit coupling a gap in r²SCAN+rVV10 is usually too narrow, so it needn't be nearer the real one than the gap without."], "caution": "Some of these results are doubtful; see the notes after them.", "structure": {"cell": {"a": 7.936, "c": 24.843}, "sites": [["Cs", "12c", 0, 0, 0.1715], ["Tl", "6b", 0, 0, 0], ["Cl", "18e", 0.3614, 0, 0.25]], "relaxed_in": "r²SCAN+rVV10", "starting_structure": "a calculated one from the Alexandria database"}, "values": {"electron_mass_mₑ": 0.91, "electron_masses_by_direction_mₑ": {"in the ab plane": 0.99, "along c": 0.79}, "electron_density_of_states_mass_mₑ": 3.4, "effective_density_of_conduction_states_at_300_K_per_cm3": 1.6e+20, "conduction_bottom_at": "zone-boundary point k = (0, 0.5, 1)", "distance_to_the_next_conduction_band_eV": 0.0, "hole_mass_mₑ": 0.81, "hole_masses_by_direction_mₑ": {"in the ab plane": 0.93, "along c": 0.64}, "hole_density_of_states_mass_mₑ": 0.78, "effective_density_of_valence_states_at_300_K_per_cm3": 1.7e+19, "valence_top_at": "Γ", "distance_to_the_next_valence_band_eV": 0.86}, "ground_state": {"method": "r²SCAN+rVV10", "program": "dft", "energy_above_hull_meV_per_atom": 70, "magnetic_order": "none"}, "notes_on_the_results": {"notes": ["With spin–orbit coupling the conduction bottom is at Γ, so the electrons' masses may differ from these."]}, "run_times": {"this_property": ["r²SCAN+rVV10 single point with band energies (12 atoms, 25 k-points, bands at 20 k-points): 13 s on 4 vCPUs (Intel Xeon).", "r²SCAN+rVV10 single point with band energies, 4 runs (12 atoms, 25 k-points): from 13 s (bands at 320 k-points) to 21 s (bands at 119 k-points) on 16 vCPUs, summing to 64 s.", "BoltzTraP2, band interpolation and Boltzmann transport (12 atoms, 3 bands, 362 irreducible k-points): 5 s on 4 vCPUs (AMD EPYC).", "Together these used 18 vCPU-minutes."]}}